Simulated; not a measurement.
{"formula": "CdCl2", "space_group": "R-3m", "property": "an error bar on a formation energy", "method": {"name": "BEEF-vdW's ensemble, starting from the crystal as relaxed in r²SCAN+rVV10", "program": "VASP 6.6.1", "settings": {"compare": "elements"}, "run_in": "BEEF-vdW", "as_run": ["Energies in BEEF-vdW, by VASP. Each spread is one standard deviation over its ensemble of functionals, with the structures and densities held.", "The crystal was relaxed again in BEEF-vdW, and its volume grew by 11.5%."], "by_quantity": ["formation energy: BEEF-vdW, with its ensemble's spread"], "in_general": "The crystal, its elements and competing phases are relaxed in BEEF-vdW, a trained functional with an ensemble of variants (Wellendorff et al., 2012). Of our 124 nonmagnetic compounds, 65% had a measured enthalpy within one spread. BEEF-vdW's formation enthalpies were 0.18 eV per atom too shallow for insulators, 0.12 for carbides, nitrides and borides, and about right for intermetallics. The spread misses errors that all variants share, as in NiO. VASP gives the energies, their parts, forces and stresses, and ASE makes the ensemble's members from the parts. Our own scripts step the structures to their minima, take differences between phases, and work out the members' spread and shares."}, "notes": ["Energies in BEEF-vdW, by VASP. Each spread is one standard deviation over its ensemble of functionals, with the structures and densities held.", "It wasn't set against any competing phase."], "caution": "Some of these results are doubtful; see the notes after them.", "structure": {"cell": {"a": 3.833, "c": 17.451}, "sites": [["Cd", "3a", 0, 0, 0], ["Cl", "6c", 0, 0, 0.2511]], "relaxed_in": "r²SCAN+rVV10", "starting_structure": "a measured one from the Crystallography Open Database"}, "values": {"formation_energy_in_BEEF-vdW_in_eV_per_atom": "-1.244 (relaxed again to a volume 11% larger than its ground state's)", "spread_of_the_formation_energy_over_BEEF-vdW's_ensemble_in_eV_per_atom": "0.169 (relaxed again to a volume 11% larger than its ground state's)"}, "notes_on_the_results": {"notes": ["The crystal was relaxed again in BEEF-vdW, and its volume grew by 11.5%.", "Formation energy: −1.244 eV per atom, with a spread of 0.169, from hcp Cd (space group P6_3/mmc) and Cl₂ molecules.", "In BEEF-vdW the crystal relaxed again to a volume 11% larger than its ground state's. So a difference from a value for the ground state's structure may be partly the structure's."], "on_the_method": {"uncertainty_of_the_calculation": {"formation energy": "0.17 eV per atom"}}}, "run_times": {"this_calculation": ["VASP, BEEF-vdW single point (3 atoms, 108 k-points, light settings): 11 s on 16 vCPUs (Intel Xeon).", "The learned potential PET-OMat, finite-difference Hessian to precondition DFT's relaxation, 2 runs (3 atoms): 11 s each on 4 vCPUs (Intel Xeon).", "VASP, BEEF-vdW relaxation, 2 runs (3 atoms): 40 s (256 k-points, 3 steps) and 71 s (108 k-points, 5 steps) on 16 vCPUs (Intel Xeon).", "VASP, BEEF-vdW single point with its error ensemble, 3 runs: from 16 s (3 atoms, 256 k-points) to 2.6 min (2 atoms, 1 k-point) on 16 vCPUs, summing to 3.7 min.", "Together these used 94 vCPU-minutes."]}}